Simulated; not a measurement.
{"formula": "ScTi3N4", "space_group": "Cmmm", "property": "surface energy and work function", "of": {"face": "(0 1 0)", "terminations": ["Ti2N2, with ScTiN2 at 2.15 Å beneath it as cut", "ScTiN2, with Ti2N2 at 2.14 Å beneath it as cut"]}, "method": {"name": "r²SCAN on a slab", "program": "dft", "known_error": "In our r²SCAN tests, work functions were 0.2 eV too low on average and up to 0.7 (37 faces of 16 crystals), and five elements' mean surface energies within 21% of measurement; compounds' are untested."}, "notes": ["The surface stress is rough: in our test on one face of a metal, it went from 0.8 to 1.9 N/m with the mesh and the thickness.", "The cut breaks 21.7 Sc–Ti (3.03 Å), 21.7 Ti–Ti (3.03 Å), 16.3 Ti–N (2.11 to 2.15 Å) and 5.4 Sc–N (2.18 Å) bonds per nm², for the two new faces together.", "The slab's two sides differ, so its energy and stress are their means, and any pair of numbers is in the order of the terminations.", "The slab is bare and stoichiometric. A learned potential (PET-OMat) chose its cut and starting positions, from which r²SCAN relaxed it, with its middle held. A reconstruction may have been missed, and no other thickness was tried."], "structure": {"cell": {"a": 6.077, "b": 8.579, "c": 3.031}, "sites": [["Sc", "2a", 0, 0, 0], ["Ti", "2b", 0.5, 0, 0], ["Ti", "4f", 0.25, 0.25, 0.5], ["N", "4h", 0.2587, 0, 0.5], ["N", "4i", 0, 0.2541, 0]], "relaxed_in": "r²SCAN", "starting_structure": "a calculated one from the Alexandria database", "slab": {"atoms": 24, "thickness_A": 12.9, "surface_cell": {"a": 3.03, "b": 6.08, "gamma": 90.0}}}, "values": {"mean_surface_energy_J_per_m2": 1.45, "work_function_eV": [2.85, 2.25], "mean_tensile_surface_stress_averaged_over_directions_N_per_m": 3.6, "outer_atoms_move_out_from_slab_middle_A": [{"N": 0.04, "Ti": -0.13}, {"Sc": 0.01, "Ti": -0.17, "N": 0.01}]}, "ground_state": {"method": "r²SCAN", "program": "dft", "energy_above_hull_meV_per_atom": 11, "magnetic_order": "none"}, "run_times": {"this_property": ["The learned potential PET-OMat, first guess at the structure, which DFT may not use (8 atoms): 8 s on 4 vCPUs (Intel Xeon).", "The learned potential PET-OMat, screening and relaxations of candidate slabs, 3 runs (at most 112 atoms): from 20 s (1 face) to 2.9 min (13 faces) on 16 vCPUs (AMD EPYC), summing to 4.2 min.", "r²SCAN relaxation in a fixed cell, 2 runs (cell with vacuum): 24 s (24 atoms, 72 k-points, 5 steps) and 81 s (48 atoms, 42 k-points, 6 steps) on 16 vCPUs (AMD EPYC).", "r²SCAN single point, 3 runs: from 21 s (16 atoms, 1,386 k-points) to 75 s (48 atoms, 99 k-points, cell with vacuum) on 16 vCPUs (AMD EPYC), summing to 2.2 min.", "r²SCAN single point, 2 runs (8 atoms): 21 s (2,511 k-points) and 41 s (2,592 k-points) on 4 vCPUs.", "r²SCAN single point (40 atoms, 81 k-points, cell with vacuum): 17 s on 16 vCPUs (AMD EPYC).", "r²SCAN relaxation in a fixed cell (40 atoms, 36 k-points, cell with vacuum, 5 steps): 15 s on 16 vCPUs (AMD EPYC).", "Together these used 2.4 vCPU-hours.", "These runs were for 3 cuts of its faces together."]}}